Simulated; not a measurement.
{"material": "Pd3Be", "structure_type": "space group Cmcm", "space_group": "Cmcm (63)", "method": "Plane-wave PAW DFT, on a perfect, fully ordered crystal. r²SCAN, PBEsol and RPBE each relaxed it at 0 K within its space group, and searched its primitive cell for a lower electronic or magnetic state. Each keeps its own lattice. The main method is r²SCAN, whose lattice and moments any further method takes, with no such search. Spin–orbit coupling is left out unless it's named. Each film or square line is a flawless single crystal at 295 K, with the bulk's bands, and with walls that are assumed to scatter every electron diffusely. Grain boundaries, liners, surface states and confinement are left out, so the narrowest widths only show that model's limit. It's solved in the relaxation-time approximation, in which each state takes the transport time of the nearest patch of the Fermi surface in the bulk's full Boltzmann solution for scattering by phonons. A mean is over 192 evenly spread orientations, as for long grains in series.", "lab_check": "This model passed its lab check on elemental metals' films. With diffuse faces the main method differed from 16 measured rises in resistivity of thin single-crystal films, of 6 elemental metals and nearly all from one laboratory, by 39% on average (12 too low), where our limit for passing is 50%, and gave about half of the one magnet's. It differed from 12 less certain values by a factor of 1.5 on average. An earlier study of this model missed a stricter limit on more films. Lines are unchecked. No compound has a firm check.", "conventional_cell_by_method": {"r²SCAN": {"a_A": 2.8738, "b_A": 9.5421, "c_A": 7.6277}, "PBEsol": {"a_A": 2.827, "b_A": 9.6453, "c_A": 7.5028}, "RPBE": {"a_A": 2.9274, "b_A": 9.6866, "c_A": 7.7552}}, "primitive_cell_in_r²SCAN": {"vectors_A": [[1.4369, -4.771, 0.0], [1.4369, 4.771, 0.0], [0.0, 0.0, 7.6277]], "fractional_sites": [["Pd", 0.9312, 0.0688, 0.25], ["Pd", 0.0688, 0.9312, 0.75], ["Pd", 0.6361, 0.3639, 0.0614], ["Pd", 0.3639, 0.6361, 0.5614], ["Pd", 0.6361, 0.3639, 0.4386], ["Pd", 0.3639, 0.6361, 0.9386], ["Be", 0.2449, 0.7551, 0.25], ["Be", 0.7551, 0.2449, 0.75]]}, "largest_difference_from_a_fuller_solution_on_the_Cartesian_axes_at_5_to_20_nm_percent": {"r²SCAN": 1.1, "PBEsol": 0.8, "RPBE": 0.9, "r²SCAN with spin–orbit coupling": 1.0}, "widths_nm": [2, 3, 4, 5, 7, 10, 15, 20, 30, 50], "mean_resistivity_uohm_cm": {"r²SCAN": {"bulk": 5.66, "film": [31.0, 23.5, 19.5, 17.0, 14.1, 11.7, 9.75, 8.73, 7.68, 6.83], "line": [66.5, 46.5, 36.4, 30.4, 23.4, 18.1, 13.9, 11.8, 9.66, 7.97]}, "PBEsol": {"bulk": 7.15, "film": [33.7, 25.9, 21.7, 19.1, 15.9, 13.4, 11.4, 10.3, 9.23, 8.35], "line": [69.4, 49.0, 38.7, 32.5, 25.3, 19.9, 15.6, 13.4, 11.2, 9.52]}, "RPBE": {"bulk": 6.46, "film": [33.0, 25.2, 21.0, 18.4, 15.2, 12.8, 10.7, 9.64, 8.55, 7.66], "line": [69.6, 48.9, 38.4, 32.1, 24.8, 19.3, 15.0, 12.8, 10.6, 8.84]}, "r²SCAN with spin–orbit coupling": {"bulk": 5.98, "film": [31.8, 24.2, 20.1, 17.6, 14.5, 12.1, 10.1, 9.1, 8.03, 7.16], "line": [67.8, 47.5, 37.2, 31.1, 24.0, 18.6, 14.3, 12.2, 10.0, 8.32]}}, "least_and_most_of_the_orientations_tried_in_r²SCAN_uohm_cm": {"film": {"5 nm": [7.03, 27.9], "10 nm": [5.58, 17.7], "20 nm": [4.74, 12.4]}, "line": {"5 nm": [10.6, 43.0], "10 nm": [7.49, 24.7], "20 nm": [5.78, 15.8]}}, "by_top_face_in_r²SCAN_uohm_cm": {"(001), with the current along [100]": {"film": {"5 nm": 7.38, "10 nm": 5.78, "20 nm": 4.82}, "line": {"5 nm": 10.6, "10 nm": 7.49, "20 nm": 5.78}}, "(001), with the current at right angles to [100]": {"film": {"5 nm": 19.7, "10 nm": 12.8, "20 nm": 9.06}, "line": {"5 nm": 33.9, "10 nm": 19.4, "20 nm": 12.2}}, "(100), with the current along [001]": {"film": {"5 nm": 27.9, "10 nm": 17.7, "20 nm": 12.4}, "line": {"5 nm": 37.5, "10 nm": 23.0, "20 nm": 15.4}}, "(100), with the current at right angles to [001]": {"film": {"5 nm": 22.3, "10 nm": 13.7, "20 nm": 9.38}, "line": {"5 nm": 33.9, "10 nm": 19.4, "20 nm": 12.2}}, "(010), with the current along [100]": {"film": {"5 nm": 7.58, "10 nm": 5.96, "20 nm": 4.96}, "line": {"5 nm": 10.6, "10 nm": 7.49, "20 nm": 5.78}}, "(010), with the current at right angles to [100]": {"film": {"5 nm": 17.0, "10 nm": 13.7, "20 nm": 11.2}, "line": {"5 nm": 37.5, "10 nm": 23.0, "20 nm": 15.4}}, "(110), with the current along [1-10]": {"film": {"5 nm": 16.4, "10 nm": 11.3, "20 nm": 8.48}, "line": {"5 nm": 31.1, "10 nm": 18.2, "20 nm": 11.6}}, "(110), with the current at right angles to [1-10]": {"film": {"5 nm": 25.3, "10 nm": 16.6, "20 nm": 12.0}, "line": {"5 nm": 38.1, "10 nm": 23.3, "20 nm": 15.5}}, "(101), with the current along [10-1]": {"film": {"5 nm": 20.4, "10 nm": 14.3, "20 nm": 10.9}, "line": {"5 nm": 29.5, "10 nm": 19.8, "20 nm": 14.0}}, "(101), with the current at right angles to [10-1]": {"film": {"5 nm": 19.5, "10 nm": 12.5, "20 nm": 8.93}, "line": {"5 nm": 34.0, "10 nm": 19.4, "20 nm": 12.2}}, "(011), with the current along [100]": {"film": {"5 nm": 7.03, "10 nm": 5.58, "20 nm": 4.74}, "line": {"5 nm": 10.6, "10 nm": 7.52, "20 nm": 5.78}}, "(011), with the current at right angles to [100]": {"film": {"5 nm": 14.5, "10 nm": 10.9, "20 nm": 8.74}, "line": {"5 nm": 35.3, "10 nm": 20.5, "20 nm": 13.1}}, "(111), with the current along [1-10]": {"film": {"5 nm": 15.8, "10 nm": 11.1, "20 nm": 8.39}, "line": {"5 nm": 31.1, "10 nm": 18.2, "20 nm": 11.6}}, "(111), with the current at right angles to [1-10]": {"film": {"5 nm": 19.7, "10 nm": 14.2, "20 nm": 10.9}, "line": {"5 nm": 32.6, "10 nm": 20.8, "20 nm": 14.4}}}, "mean_resistivity_of_a_10_nm_line": {"range_across_methods_as_percent_of_their_mean": 9.6, "over_copper's_in_the_same_functional": {"r²SCAN": 2.22, "PBEsol": 2.48, "RPBE": 2.22, "r²SCAN with spin–orbit coupling": 2.29}}, "mean_resistivity_of_a_5_nm_line": {"range_across_methods_as_percent_of_their_mean": 6.8, "over_copper's_in_the_same_functional": {"r²SCAN": 2.09, "PBEsol": 2.26, "RPBE": 2.08, "r²SCAN with spin–orbit coupling": 2.14}}, "run_times": ["r²SCAN relaxation of the crystal, with a search for lower electronic states, in the DFT code (8 atoms): 135 s on 32 vCPUs (AMD EPYC).", "PBEsol relaxation of the crystal, with a search for lower electronic states, in the DFT code (8 atoms): 71 s on 32 vCPUs (AMD EPYC).", "RPBE relaxation of the crystal, with a search for lower electronic states, in the DFT code (8 atoms): 226 s on 32 vCPUs (AMD EPYC 9755).", "r²SCAN phonons and phonon-limited resistivity, in the DFT code (8 atoms): 3,720 s on 32 vCPUs (Intel Xeon).", "PBEsol phonons and phonon-limited resistivity, in the DFT code (8 atoms): 3,112 s on 32 vCPUs (AMD EPYC 9755).", "RPBE phonons and phonon-limited resistivity, in the DFT code (8 atoms): 3,805 s on 32 vCPUs (AMD EPYC 9755).", "r²SCAN with spin–orbit coupling phonons and phonon-limited resistivity, in the DFT code (8 atoms): 26,145 s on 32 vCPUs (AMD EPYC)."]}